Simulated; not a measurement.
{"material": "BaPt2Ga2", "space_group": "P2_1/c (14)", "method": "Plane-wave PAW DFT in our DFT code, on a perfect, fully ordered crystal, which may really be disordered, or stable only at another pressure or temperature. The main method, r²SCAN, relaxed it at 0 K within its space group, and searched its primitive cell for a lower electronic or magnetic state. Its Fermi surface is in r²SCAN, PBEsol, LAK (the meta-GGA of Lebeda, Aschebrock and Kümmel), HSE06 and r²SCAN with spin–orbit coupling, all from that structure and any moments, with no further search. Spin–orbit coupling is left out unless it's named. The interpolated bands were cut into sheets at a row of energies, for a thermal mean at 295 K, and Chambers's formula was summed over the electrons' semiclassical orbits on them, without magnetic breakdown. Except in any section on phonons, the scattering isn't calculated. Every state is assumed to have either the same mean free path λ or the same relaxation time, whose size then cancels from the weak-field Hall coefficient. In r²SCAN with spin–orbit coupling the sheets are the program's coarser ones, since the run with the usual ones failed. The Hall tensors for assumed scattering in r²SCAN with spin–orbit coupling, at 295 K, and any bands' parts of them, come instead from further runs, in which our own code summed the weak-field limit of Chambers's formula over the sheets' triangles, with no orbits. Those sheets were cut at the usual accuracy, though in r²SCAN with spin–orbit coupling without the program's optional refinement.", "definitions": "The Hall tensor R is that of E = (R B) × J, and is negative for electrons. Its mean is a third of its trace. The Hall density is 1/|eR|, from that mean, and counts the carriers only for a single round pocket. ρλ is the resistivity times an equal path, and its mean is that of the mean conductivity. The Hall mobility is the size of the mean R over the mean resistivity, so in an anisotropic metal it mixes directions. It's left out where the anisotropy is extreme, or puts it above the mobility for every choice of axes. The ballistic conductance is per area of the named plane. x lies along a, y in the plane of a and b, and z at right angles to both.", "tests": "Our tests, as shares of a Hall tensor's largest component (or of 0.5e-10 m³/C, if that is more), for assumed scattering: in the main method, finer meshes and sheets moved about 4,000 metals' tensors at 0 K by a median 0.3%, about one in 100 by over 10%, and the worst by 56%. Our own sum over the triangles stands in for the orbits where the usual sheets failed, where ρλ differs over tenfold between directions, or where the tensors at 0 and 295 K lie very far apart. In PBEsol, VASP with BoltzTraP2 repeated 131 cells of up to 8 atoms within a median 2.5% for equal paths and 5% for equal times, though a tenth were over about 20% off, and the worst 73%. The finer settings moved the mean transverse magnetoresistance at 100 T nm by a median 0.3% of itself and up to 20%, where it's over 0.001%. HSE06's k-mesh is twice as coarse as the others', and neither it nor the phonons' meshes were tested.", "lab_check": "Our Hall coefficients missed their lab check, which was fixed beforehand for equal paths. In 15 nonmagnetic compounds at room temperature, two of them silicides and none an aluminide, the main method's differed from the measured ones by a median 59%, with one sign wrong, and 5 of 14 elements' signs were wrong too. For equal times the compounds' differed by 57%, with no sign wrong. With the phonons' own scattering they differed by 39%, with no sign wrong, in the 14 that gave a value. Most of the measurements are of films or were read off figures, and three doubtful ones were left out. Other studies of three of our worst misses, which we looked for only afterwards, differ from those used by up to tenfold and lie nearer to ours, so these figures may overstate our errors up to twofold.", "doubts": ["Some of these results are doubtful; see the notes after them."], "with_the_phonons'_scattering": "Its phonons weren't calculated, so its stability is unchecked too.", "Hall_coefficient_at_295_K_for_assumed_scattering_1e-10_m3_C": {"r²SCAN": {"equal_mean_free_paths": {"xx": -0.45, "xz": 6.05, "yy": 9.82, "zx": 7.9, "zz": 5.98, "mean": 5.12}, "equal_relaxation_times": {"xx": 4.71, "xz": 5.02, "yy": 14.0, "zx": 6.07, "zz": 8.63, "mean": 9.12}}, "PBEsol": {"equal_mean_free_paths": {"xx": -0.506, "xz": 6.87, "yy": 10.2, "zx": 7.76, "zz": 4.27, "mean": 4.66}, "equal_relaxation_times": {"xx": 4.71, "xz": 5.68, "yy": 13.5, "zx": 6.0, "zz": 7.17, "mean": 8.45}}, "LAK": {"equal_mean_free_paths": {"xx": 0.464, "xz": 4.64, "yy": 8.36, "zx": 7.43, "zz": 8.37, "mean": 5.73}, "equal_relaxation_times": {"xx": 4.99, "xz": 4.51, "yy": 13.4, "zx": 6.31, "zz": 10.4, "mean": 9.58}}, "HSE06": {"equal_mean_free_paths": {"xx": 2.05, "xz": 2.51, "yy": 13.1, "zx": 6.25, "zz": 12.4, "mean": 9.16}, "equal_relaxation_times": {"xx": 6.65, "xz": 2.99, "yy": 16.4, "zx": 5.62, "zz": 13.8, "mean": 12.3}}, "r²SCAN with spin–orbit coupling": {"equal_mean_free_paths": {"xx": 1.89, "xz": 7.69, "yy": 7.4, "zx": 7.92, "zz": 4.7, "mean": 4.66}, "equal_relaxation_times": {"xx": 3.38, "xz": 4.48, "yy": 7.68, "zx": 6.06, "zz": 8.45, "mean": 6.5}}}, "its_mean_for_equal_paths": {"sign": "All 5 methods with a value have it positive, though they share that assumption.", "range_across_methods_1e-10_m3_C": 4.5, "as_percent_of_their_mean_size": 77.0}, "from_that_mean": {"r²SCAN": {"sign": "as of holes", "Hall_density_1e22_per_cm3": 1.22, "Hall_density_per_atom": 0.279, "Hall_mobility_for_each_nm_of_path_cm2_V_s": 1.66}, "PBEsol": {"sign": "as of holes", "Hall_density_1e22_per_cm3": 1.34, "Hall_density_per_atom": 0.306, "Hall_mobility_for_each_nm_of_path_cm2_V_s": 1.58}, "LAK": {"sign": "as of holes", "Hall_density_1e22_per_cm3": 1.09, "Hall_density_per_atom": 0.249, "Hall_mobility_for_each_nm_of_path_cm2_V_s": 1.77}, "HSE06": {"sign": "as of holes", "Hall_density_1e22_per_cm3": 0.681, "Hall_density_per_atom": 0.156, "Hall_mobility_for_each_nm_of_path_cm2_V_s": 2.71}, "r²SCAN with spin–orbit coupling": {"sign": "as of holes", "Hall_density_1e22_per_cm3": 1.34, "Hall_density_per_atom": 0.306, "Hall_mobility_for_each_nm_of_path_cm2_V_s": 1.28}}, "by_band_in_r²SCAN_for_equal_paths": {"about": "The bands near the Fermi level, upwards in energy, but for those with next to no part. Two that a screw axis sticks together on a face of the zone count as one.", "bands": [{"percent_of_the_conductivity": 62.2, "part_of_the_mean_Hall_coefficient_1e-10_m3_C": 12.9}, {"percent_of_the_conductivity": 37.8, "part_of_the_mean_Hall_coefficient_1e-10_m3_C": -7.82}]}, "magnetoresistance": {"about": "The rise of the resistivity in a field, in % and to no finer than 0.001, for equal paths. It depends only on the field times the path. A mean is over fields and currents along x, y and z. These values have no lab check.", "transverse_mean": {"r²SCAN": {"100 T nm": 3.0, "1000 T nm": 79.0}, "PBEsol": {"100 T nm": 3.2, "1000 T nm": 80.0}, "LAK": {"100 T nm": 2.8, "1000 T nm": 74.0}, "HSE06": {"100 T nm": 2.9, "1000 T nm": 75.0}, "r²SCAN with spin–orbit coupling": {"100 T nm": 2.3, "1000 T nm": 69.0}}, "longitudinal_mean": {"r²SCAN": {"100 T nm": 1.4, "1000 T nm": 27.0}, "PBEsol": {"100 T nm": 1.5, "1000 T nm": 28.0}, "LAK": {"100 T nm": 1.3, "1000 T nm": 25.0}, "HSE06": {"100 T nm": 1.4, "1000 T nm": 25.0}, "r²SCAN with spin–orbit coupling": {"100 T nm": 1.0, "1000 T nm": 21.0}}, "in_r²SCAN_at_100_T_nm": {"field along x": {"current along x": 1.3, "current along y": 2.5, "current along z": 3.7}, "field along y": {"current along x": 2.4, "current along y": 1.1, "current along z": 3.2}, "field along z": {"current along x": 3.3, "current along y": 2.9, "current along z": 2.0}}}, "Fermi_surface": {"r²SCAN": {"rho_lambda_1e-16_ohm_m2": {"xx": 34.8, "xz": 15.2, "yy": 31.4, "zx": 15.2, "zz": 39.0, "mean": 30.8}, "mean_speed_1e5_m_s": 4.17, "ballistic_conductance_1e15_S_m2": {"(001)": 0.236, "(100)": 0.238, "(010)": 0.239, "(110)": 0.24, "(101)": 0.178, "(011)": 0.239, "(111)": 0.209}}, "PBEsol": {"rho_lambda_1e-16_ohm_m2": {"xx": 31.9, "xz": 13.0, "yy": 30.6, "zx": 13.0, "zz": 36.3, "mean": 29.5}, "mean_speed_1e5_m_s": 4.01, "ballistic_conductance_1e15_S_m2": {"(001)": 0.247, "(100)": 0.251, "(010)": 0.247, "(110)": 0.251, "(101)": 0.192, "(011)": 0.248, "(111)": 0.22}}, "LAK": {"rho_lambda_1e-16_ohm_m2": {"xx": 37.8, "xz": 17.2, "yy": 32.6, "zx": 17.2, "zz": 42.0, "mean": 32.5}, "mean_speed_1e5_m_s": 4.15, "ballistic_conductance_1e15_S_m2": {"(001)": 0.223, "(100)": 0.224, "(010)": 0.228, "(110)": 0.228, "(101)": 0.166, "(011)": 0.229, "(111)": 0.198}}, "HSE06": {"rho_lambda_1e-16_ohm_m2": {"xx": 37.9, "xz": 17.2, "yy": 34.9, "zx": 17.2, "zz": 43.6, "mean": 33.8}, "mean_speed_1e5_m_s": 4.61, "ballistic_conductance_1e15_S_m2": {"(001)": 0.213, "(100)": 0.219, "(010)": 0.216, "(110)": 0.218, "(101)": 0.161, "(011)": 0.217, "(111)": 0.19}}, "r²SCAN with spin–orbit coupling": {"rho_lambda_1e-16_ohm_m2": {"xx": 41.8, "xz": 18.7, "yy": 36.6, "zx": 18.7, "zz": 47.3, "mean": 36.5}, "mean_speed_1e5_m_s": 3.65, "ballistic_conductance_1e15_S_m2": {"(001)": 0.196, "(100)": 0.201, "(010)": 0.198, "(110)": 0.204, "(101)": 0.15, "(011)": 0.206, "(111)": 0.177}}}, "at_0_K": {"Hall_coefficient_1e-10_m3_C": {"r²SCAN": {"equal_mean_free_paths": {"xx": -1.5, "xz": 6.48, "yy": 8.9, "zx": 8.52, "zz": 5.24, "mean": 4.22}, "equal_relaxation_times": {"xx": 5.52, "xz": 5.12, "yy": 15.2, "zx": 5.82, "zz": 8.59, "mean": 9.79}}}, "largest_change_of_a_component_with_finer_meshes_and_sheets_in_r²SCAN": {"equal_mean_free_paths": {"1e-10_m3_C": 0.024, "percent_of_the_largest_component": 0.3}, "equal_relaxation_times": {"1e-10_m3_C": 0.034, "percent_of_the_largest_component": 0.2}}}, "copper_calculated_likewise": {"Hall_coefficient_at_295_K_1e-10_m3_C": {"with_the_phonons'_scattering": {"r²SCAN": -0.399, "PBEsol": -0.389, "RPBE": -0.477}, "equal_mean_free_paths": {"r²SCAN": -0.357, "PBEsol": -0.358, "LAK": -0.35, "HSE06": -0.375}, "equal_relaxation_times": {"r²SCAN": -0.452, "PBEsol": -0.453, "LAK": -0.444, "HSE06": -0.472}}, "transverse_magnetoresistance_at_100_T_nm_percent": {"r²SCAN": 0.027, "PBEsol": 0.027, "LAK": 0.027, "HSE06": 0.028}}, "structure_in_r²SCAN": {"conventional_cell": {"lengths_A": [8.4736, 6.622, 8.2003], "angles_deg": [90.0, 95.67, 90.0]}, "primitive_vectors_A": [[8.4736, 0.0, 0.0], [0.0, 6.622, 0.0], [-0.8096, 0.0, 8.1602]], "fractional_sites": [["Ba", 0.2332, 0.1094, 0.0002], ["Ba", 0.7668, 0.6094, 0.4998], ["Ba", 0.7668, 0.8906, 0.9998], ["Ba", 0.2332, 0.3906, 0.5002], ["Pt", 0.1451, 0.6715, 0.1746], ["Pt", 0.8549, 0.1715, 0.3254], ["Pt", 0.8549, 0.3285, 0.8254], ["Pt", 0.1451, 0.8285, 0.6746], ["Pt", 0.3727, 0.5976, 0.8938], ["Pt", 0.6273, 0.0976, 0.6062], ["Pt", 0.6273, 0.4024, 0.1062], ["Pt", 0.3727, 0.9024, 0.3938], ["Ga", 0.0739, 0.5752, 0.874], ["Ga", 0.9261, 0.0752, 0.626], ["Ga", 0.9261, 0.4248, 0.126], ["Ga", 0.0739, 0.9248, 0.374], ["Ga", 0.4419, 0.6545, 0.1915], ["Ga", 0.5581, 0.1545, 0.3085], ["Ga", 0.5581, 0.3455, 0.8085], ["Ga", 0.4419, 0.8455, 0.6915]]}, "notes_on_the_results": {"doubts": ["In HSE06 the program warned of a possible lower state, with a gap or unpaired spins, though true metals can get that warning too. None was searched for.", "For a field along at least one axis, the Hall coefficient's sign depends on the scattering.", "In r²SCAN its bands' parts of the mean Hall coefficient for equal paths nearly cancel, so unequal scattering could change even its sign.", "In r²SCAN its ρλ differs 2.4-fold between directions, so a polycrystal's Hall coefficient can lie far from this mean."]}, "run_times": ["r²SCAN relaxation of the crystal, with a search for lower electronic states, in our DFT code (20 atoms): 673 s on 32 vCPUs (AMD EPYC).", "r²SCAN Fermi sheets at 295 K, with their orbits in a magnetic field, in our DFT code (20 atoms): 343 s on 16 vCPUs (Intel Xeon).", "r²SCAN Fermi sheets at 0 K, with their orbits in a magnetic field, in our DFT code, 2 runs (20 atoms): 175 to 217 s each on 16 vCPUs (AMD EPYC, AMD EPYC 9755).", "PBEsol Fermi sheets at 295 K, with their orbits in a magnetic field, in our DFT code (20 atoms): 244 s on 16 vCPUs (AMD EPYC).", "LAK Fermi sheets at 295 K, with their orbits in a magnetic field, in our DFT code (20 atoms): 273 s on 16 vCPUs (Intel Xeon).", "HSE06 Fermi sheets at 295 K, with their orbits in a magnetic field, in our DFT code (20 atoms): 325 s on 16 vCPUs (AMD EPYC).", "r²SCAN with spin–orbit coupling Fermi sheets at 295 K, with their orbits in a magnetic field, in our DFT code, in which at least one calculation stopped for want of memory, 2 runs: 493 to 1,089 s each on 16 vCPUs (AMD EPYC, Intel Xeon).", "r²SCAN with spin–orbit coupling Fermi sheets at 295 K, with their orbits in a magnetic field, in our DFT code (20 atoms): 347 s on 32 vCPUs (Intel Xeon).", "r²SCAN with spin–orbit coupling Fermi sheets at 295 K, for the sum over their triangles, in our DFT code, in which at least one calculation stopped for want of memory: 223 s on 16 vCPUs (AMD EPYC).", "r²SCAN with spin–orbit coupling Fermi sheets at 295 K, for the sum over their triangles, in our DFT code (20 atoms): 271 s on 32 vCPUs (AMD EPYC)."]}